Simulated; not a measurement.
{"series": "recombinative desorption, as the site's atoms change (reaction: CH₃* + H* → CH₄(g); crystal: Si; face: (001)-2×1 with rebonded SB steps; cover of the other sites: Cl; site: two neighbouring rebonded atoms at a step's foot)", "what_changes": "the site's atoms", "about": "These values are gathered from the members' own records, and the series may have further members that aren't given here. A pair of members is compared in the methods that have both. The methods disagree on it if two put it in opposite orders, each by more than any stated margin, and it's otherwise too close to tell if one is within that margin. Signs are counted likewise. A percentage is null where the mean size is within the margin. Agreement between methods doesn't show that they're right.", "quantities": [{"quantity": "the barrier from the lowest earlier minimum on the surface to the saddle, in eV", "methods_and_checks": ["Plane-wave PAW DFT on slabs in the DFT code, with no zero-point terms. A learned potential proposed the structures, r²SCAN+rVV10 converged them, and any other method is a single point on those. This sort of step missed our check against measurements. Against 6 measured barriers to the desorption of H₂ from Si, Ge and diamond, and of HCl and HBr from Ge, with zero-point terms added and the lowest of our mechanisms for each, r²SCAN+rVV10 was off by 0.33 eV on average (15% of their mean size), and too high in 4. On the same structures the error was 0.34 eV (15%) in HSE06-D3(BJ), 0.43 eV (19%) in rev-vdW-DF2, 0.49 eV (21%) in RPBE. Of 8 differences over 0.3 eV between those cases, r²SCAN+rVV10 had the right sign in 8, and was off by 0.63 eV (39%) on average. Most of the references rest on desorption peaks with an assumed prefactor, and are uncertain by about 15%. The largest misses, on diamond, are each for one mechanism. RPBE has no dispersion term, so can put a state that dispersion binds, as it does a large adsorbed molecule, far too high. The methods' agreement is therefore also counted without it. A value “on a cluster” is a hybrid's on the slab, corrected to the named method on a cluster that is cut from it, and so isn't independent of that hybrid's."], "members": [{"member": "at two neighbouring rebonded atoms at a step's foot (Ge–CH₃ and Ge–H)", "note": "Its own record lists a doubt.", "r²SCAN+rVV10": 2.42, "CCSD(T) on a cluster": 2.75, "HSE06-D3(BJ)": 2.48, "rev-vdW-DF2": 2.17, "RPBE": 2.21, "ωB97M-V on a cluster": 2.78}, {"member": "at two neighbouring rebonded atoms at a step's foot (Si–CH₃ and Ge–H)", "r²SCAN+rVV10": 2.65, "CCSD(T) on a cluster": 2.95, "HSE06-D3(BJ)": 2.67, "rev-vdW-DF2": 2.41, "RPBE": 2.45, "ωB97M-V on a cluster": 2.97}, {"member": "at two neighbouring rebonded atoms at a step's foot (Si–CH₃ and Si–H)", "note": "Its own record lists a doubt.", "r²SCAN+rVV10": 3.01, "CCSD(T) on a cluster": 3.3, "HSE06-D3(BJ)": 3.0, "rev-vdW-DF2": 2.79, "RPBE": 2.82, "ωB97M-V on a cluster": 3.31}], "agreement": {"margin": 0.03, "all methods but CCSD(T) on a cluster and RPBE and ωB97M-V on a cluster": {"on_each_member's_sign": {"agree": 3, "disagree": 0}, "on_each_pair's_order": {"agree": 3, "disagree": 0}}, "all methods": {"on_each_member's_sign": {"agree": 3, "disagree": 0}, "on_each_pair's_order": {"agree": 3, "disagree": 0}}, "HSE06-D3(BJ) against r²SCAN+rVV10": {"on_each_member's_sign": {"agree": 3, "disagree": 0}, "on_each_pair's_order": {"agree": 3, "disagree": 0}, "mean_difference": 0.0233, "mean_absolute_difference_as_percent_of_the_mean_size": 1.1, "mean_absolute_difference_in_changes_between_members_as_percent_of_their_mean_size": 11.9}, "rev-vdW-DF2 against r²SCAN+rVV10": {"on_each_member's_sign": {"agree": 3, "disagree": 0}, "on_each_pair's_order": {"agree": 3, "disagree": 0}, "mean_difference": -0.237, "mean_absolute_difference_as_percent_of_the_mean_size": 8.8, "mean_absolute_difference_in_changes_between_members_as_percent_of_their_mean_size": 5.1}, "CCSD(T) on a cluster against r²SCAN+rVV10": {"on_each_member's_sign": {"agree": 3, "disagree": 0}, "on_each_pair's_order": {"agree": 3, "disagree": 0}, "mean_difference": 0.307, "mean_absolute_difference_as_percent_of_the_mean_size": 11.4, "mean_absolute_difference_in_changes_between_members_as_percent_of_their_mean_size": 6.8}, "RPBE against r²SCAN+rVV10": {"on_each_member's_sign": {"agree": 3, "disagree": 0}, "on_each_pair's_order": {"agree": 3, "disagree": 0}, "mean_difference": -0.2, "mean_absolute_difference_as_percent_of_the_mean_size": 7.4, "mean_absolute_difference_in_changes_between_members_as_percent_of_their_mean_size": 3.4}, "ωB97M-V on a cluster against r²SCAN+rVV10": {"on_each_member's_sign": {"agree": 3, "disagree": 0}, "on_each_pair's_order": {"agree": 3, "disagree": 0}, "mean_difference": 0.327, "mean_absolute_difference_as_percent_of_the_mean_size": 12.1, "mean_absolute_difference_in_changes_between_members_as_percent_of_their_mean_size": 10.2}}}, {"quantity": "the largest rise on the whole way from the reactants to the products, any desorption included, in eV", "methods_and_checks": ["Plane-wave PAW DFT on slabs in the DFT code, with no zero-point terms. A learned potential proposed the structures, r²SCAN+rVV10 converged them, and any other method is a single point on those. This sort of step missed our check against measurements. Against 6 measured barriers to the desorption of H₂ from Si, Ge and diamond, and of HCl and HBr from Ge, with zero-point terms added and the lowest of our mechanisms for each, r²SCAN+rVV10 was off by 0.33 eV on average (15% of their mean size), and too high in 4. On the same structures the error was 0.34 eV (15%) in HSE06-D3(BJ), 0.43 eV (19%) in rev-vdW-DF2, 0.49 eV (21%) in RPBE. Of 8 differences over 0.3 eV between those cases, r²SCAN+rVV10 had the right sign in 8, and was off by 0.63 eV (39%) on average. Most of the references rest on desorption peaks with an assumed prefactor, and are uncertain by about 15%. The largest misses, on diamond, are each for one mechanism. RPBE has no dispersion term, so can put a state that dispersion binds, as it does a large adsorbed molecule, far too high. The methods' agreement is therefore also counted without it. A value “on a cluster” is a hybrid's on the slab, corrected to the named method on a cluster that is cut from it, and so isn't independent of that hybrid's."], "members": [{"member": "at two neighbouring rebonded atoms at a step's foot (Ge–CH₃ and Ge–H)", "note": "Its own record lists a doubt.", "r²SCAN+rVV10": 2.42, "CCSD(T) on a cluster": 2.75, "HSE06-D3(BJ)": 2.48, "rev-vdW-DF2": 2.17, "RPBE": 2.21, "ωB97M-V on a cluster": 2.78}, {"member": "at two neighbouring rebonded atoms at a step's foot (Si–CH₃ and Ge–H)", "r²SCAN+rVV10": 2.65, "CCSD(T) on a cluster": 2.95, "HSE06-D3(BJ)": 2.67, "rev-vdW-DF2": 2.41, "RPBE": 2.45, "ωB97M-V on a cluster": 2.97}, {"member": "at two neighbouring rebonded atoms at a step's foot (Si–CH₃ and Si–H)", "note": "Its own record lists a doubt.", "r²SCAN+rVV10": 3.01, "CCSD(T) on a cluster": 3.3, "HSE06-D3(BJ)": 3.0, "rev-vdW-DF2": 2.79, "RPBE": 2.82, "ωB97M-V on a cluster": 3.31}], "agreement": {"margin": 0.03, "all methods but CCSD(T) on a cluster and RPBE and ωB97M-V on a cluster": {"on_each_member's_sign": {"agree": 3, "disagree": 0}, "on_each_pair's_order": {"agree": 3, "disagree": 0}}, "all methods": {"on_each_member's_sign": {"agree": 3, "disagree": 0}, "on_each_pair's_order": {"agree": 3, "disagree": 0}}, "HSE06-D3(BJ) against r²SCAN+rVV10": {"on_each_member's_sign": {"agree": 3, "disagree": 0}, "on_each_pair's_order": {"agree": 3, "disagree": 0}, "mean_difference": 0.0233, "mean_absolute_difference_as_percent_of_the_mean_size": 1.1, "mean_absolute_difference_in_changes_between_members_as_percent_of_their_mean_size": 11.9}, "rev-vdW-DF2 against r²SCAN+rVV10": {"on_each_member's_sign": {"agree": 3, "disagree": 0}, "on_each_pair's_order": {"agree": 3, "disagree": 0}, "mean_difference": -0.237, "mean_absolute_difference_as_percent_of_the_mean_size": 8.8, "mean_absolute_difference_in_changes_between_members_as_percent_of_their_mean_size": 5.1}, "CCSD(T) on a cluster against r²SCAN+rVV10": {"on_each_member's_sign": {"agree": 3, "disagree": 0}, "on_each_pair's_order": {"agree": 3, "disagree": 0}, "mean_difference": 0.307, "mean_absolute_difference_as_percent_of_the_mean_size": 11.4, "mean_absolute_difference_in_changes_between_members_as_percent_of_their_mean_size": 6.8}, "RPBE against r²SCAN+rVV10": {"on_each_member's_sign": {"agree": 3, "disagree": 0}, "on_each_pair's_order": {"agree": 3, "disagree": 0}, "mean_difference": -0.2, "mean_absolute_difference_as_percent_of_the_mean_size": 7.4, "mean_absolute_difference_in_changes_between_members_as_percent_of_their_mean_size": 3.4}, "ωB97M-V on a cluster against r²SCAN+rVV10": {"on_each_member's_sign": {"agree": 3, "disagree": 0}, "on_each_pair's_order": {"agree": 3, "disagree": 0}, "mean_difference": 0.327, "mean_absolute_difference_as_percent_of_the_mean_size": 12.1, "mean_absolute_difference_in_changes_between_members_as_percent_of_their_mean_size": 10.2}}}, {"quantity": "the reaction energy, in eV", "methods_and_checks": ["Plane-wave PAW DFT on slabs in the DFT code, with no zero-point terms. A learned potential proposed the structures, r²SCAN+rVV10 converged them, and any other method is a single point on those. This sort of step missed our check against measurements. Against 6 measured barriers to the desorption of H₂ from Si, Ge and diamond, and of HCl and HBr from Ge, with zero-point terms added and the lowest of our mechanisms for each, r²SCAN+rVV10 was off by 0.33 eV on average (15% of their mean size), and too high in 4. On the same structures the error was 0.34 eV (15%) in HSE06-D3(BJ), 0.43 eV (19%) in rev-vdW-DF2, 0.49 eV (21%) in RPBE. Of 8 differences over 0.3 eV between those cases, r²SCAN+rVV10 had the right sign in 8, and was off by 0.63 eV (39%) on average. Most of the references rest on desorption peaks with an assumed prefactor, and are uncertain by about 15%. The largest misses, on diamond, are each for one mechanism. RPBE has no dispersion term, so can put a state that dispersion binds, as it does a large adsorbed molecule, far too high. The methods' agreement is therefore also counted without it. A value “on a cluster” is a hybrid's on the slab, corrected to the named method on a cluster that is cut from it, and so isn't independent of that hybrid's."], "members": [{"member": "at two neighbouring rebonded atoms at a step's foot (Ge–CH₃ and Ge–H)", "note": "Its own record lists a doubt.", "r²SCAN+rVV10": 1.42, "HSE06-D3(BJ)": 1.47, "rev-vdW-DF2": 1.28, "RPBE": 0.9}, {"member": "at two neighbouring rebonded atoms at a step's foot (Si–CH₃ and Ge–H)", "r²SCAN+rVV10": 1.87, "HSE06-D3(BJ)": 1.9, "rev-vdW-DF2": 1.78, "RPBE": 1.39}, {"member": "at two neighbouring rebonded atoms at a step's foot (Si–CH₃ and Si–H)", "note": "Its own record lists a doubt.", "r²SCAN+rVV10": 2.19, "HSE06-D3(BJ)": 2.22, "rev-vdW-DF2": 2.17, "RPBE": 1.77}], "agreement": {"margin": 0.03, "all methods but RPBE": {"on_each_member's_sign": {"agree": 3, "disagree": 0}, "on_each_pair's_order": {"agree": 3, "disagree": 0}}, "all methods": {"on_each_member's_sign": {"agree": 3, "disagree": 0}, "on_each_pair's_order": {"agree": 3, "disagree": 0}}, "HSE06-D3(BJ) against r²SCAN+rVV10": {"on_each_member's_sign": {"agree": 3, "disagree": 0}, "on_each_pair's_order": {"agree": 3, "disagree": 0}, "mean_difference": 0.0367, "mean_absolute_difference_as_percent_of_the_mean_size": 2.0, "mean_absolute_difference_in_changes_between_members_as_percent_of_their_mean_size": 2.6}, "rev-vdW-DF2 against r²SCAN+rVV10": {"on_each_member's_sign": {"agree": 3, "disagree": 0}, "on_each_pair's_order": {"agree": 3, "disagree": 0}, "mean_difference": -0.0833, "mean_absolute_difference_as_percent_of_the_mean_size": 4.6, "mean_absolute_difference_in_changes_between_members_as_percent_of_their_mean_size": 15.6}, "RPBE against r²SCAN+rVV10": {"on_each_member's_sign": {"agree": 3, "disagree": 0}, "on_each_pair's_order": {"agree": 3, "disagree": 0}, "mean_difference": -0.473, "mean_absolute_difference_as_percent_of_the_mean_size": 25.9, "mean_absolute_difference_in_changes_between_members_as_percent_of_their_mean_size": 13.0}}}]}